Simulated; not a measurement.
{"formula": "ScTi2Te4", "space_group": "C2/m", "property": "Bader charges", "method": {"name": "r²SCAN+rVV10, with Bader's analysis of the density", "program": "our DFT code", "known_error": "In our tests on over 100 crystals, our DFT code's and VASP's mean charges of an element differed by 0.01 e in the median, and by about 0.3 e at most, in perchlorates, where our DFT code's match a calculation with all the electrons."}, "notes": ["Sites are numbered by element in the order of the structure's list, and are given only where an element's atoms differ by 0.05 e or more.", "A Bader charge is not an oxidation state: in a salt it's usually smaller, and in an alloy it also counts how the atoms share the space.", "Our own script averages the atoms' charges, and gives any maximum of the density on a bond between two like atoms of a non-metal or metalloid to those atoms.", "Electrons between the atoms, as in an electride, count as an atom's unless the density has a maximum there.", "The values leave out spin–orbit coupling.", "The remaining notes are on the crystal's structure and ground state.", "r²SCAN+rVV10 can give a metal moments that are too large, or that the real one lacks, and can choose the wrong order."], "caution": "The crystal's structure or ground state is in some doubt; see the notes after the results.", "values": {"mean_charges_e": {"Sc": 1.63, "Ti": 1.36, "Te": -1.09}, "charges_of_unlike_sites_e": {"Te1": -1.06, "Te2": -1.11}, "mean_basin_volumes_Å3": {"Sc": 11.7, "Ti": 12.1, "Te": 36.8}}, "structure": {"cell": {"a": 14.841, "b": 3.942, "c": 7.012, "beta": 116.63}, "sites": [["Sc", "2a", 0, 0, 0], ["Ti", "4i", 0.253, 0, 0.2981], ["Te", "4i", 0.1137, 0, 0.458], ["Te", "4i", 0.3602, 0, 0.0256]], "relaxed_in": "r²SCAN+rVV10", "starting_structure": "a calculated one from the Alexandria database"}, "ground_state": {"method": "r²SCAN+rVV10", "program": "our DFT code", "energy_above_hull_meV_per_atom": 7, "magnetic_order": "antiferromagnetic", "kind_of_order_is_decided_in_this_method": false}, "notes_on_the_results": {"notes": ["The remaining notes are on the crystal's structure and ground state.", "The magnetic order is undecided, since the lowest states are too close to rank with confidence."]}, "run_times": {"this_property": ["Our DFT code, r²SCAN+rVV10 single point with Bader charges (14 atoms, 320 k-points, spin-polarised): 86 s on 16 vCPUs (AMD EPYC)."]}}